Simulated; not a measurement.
{"formula": "Ti2Sn", "space_group": "I4/mmm", "property": "plasma frequency and Fermi velocity", "method": {"name": "r²SCAN", "program": "The DFT code and BoltzTraP2 26.3.1", "known_error": "In our tests on 28 metals, its plasma frequencies missed the measured ones by 13% in the median and were mostly too high, most of all in the magnets Fe and FeSn, at 1.7 and 2.6 times the measured."}, "notes": ["BoltzTraP2 interpolated the bands from 763 irreducible k-points. The sums over the Fermi surface are at 300 K, without spin–orbit coupling, averaged over magnetic domains. The plasma frequency is Drude's, unscreened. All electrons are taken to have one mean free path λ, which isn't calculated. Correlations that make electrons heavier are left out.", "These are the figures of the magnetic order that is given, and can change much with that order."], "caution": "The crystal's structure or ground state is in some doubt; see the notes after the results.", "values": {"plasma_frequency_eV": 2.35, "rms_fermi_velocity_1e5_m_per_s": 2.28, "resistivity_times_mean_free_path_1e-16_ohm_m2": 23.0, "lowest_plasma_frequency_eV": 2.28, "highest_plasma_frequency_eV": 2.48, "resistivity_times_mean_free_path_along_best_axis_1e-16_ohm_m2": 20.6, "resistivity_times_mean_free_path_along_worst_axis_1e-16_ohm_m2": 24.5}, "structure": {"cell": {"a": 3.47, "c": 9.144}, "sites": [["Ti", "4e", 0, 0, 0.3288], ["Sn", "2a", 0, 0, 0]], "relaxed_in": "r²SCAN", "starting_structure": "a calculated one from the Alexandria database"}, "ground_state": {"method": "r²SCAN", "program": "dft", "energy_above_hull_meV_per_atom": 45, "magnetic_order": "antiferromagnetic"}, "notes_on_the_results": {"notes": ["The plasma frequency is 2.28 eV in the ab plane and 2.48 along c, with a root mean square of 2.35. On their own k-mesh, these sums have 0.75 states per eV and atom at the Fermi level.", "The resistivity times λ is 24.5 × 10⁻¹⁶ Ω m² in the ab plane and 20.6 along c, with a harmonic mean of 23.0.", "The remaining notes are on the crystal's structure and ground state.", "The crystal lies 45 meV per atom above another structure of this formula, a measured one (COD 1527932) in space group P6_3/mmc.", "DFT often gives a metal weak moments that the real one lacks, so this one's may not be real.", "In its magnetic order, a distortion strains the crystal by up to 0.8%, which is averaged out in the structure that is given."]}, "run_times": {"this_property": ["r²SCAN single point with band energies, 5 runs (6 atoms, 2,000 k-points, spin-polarised): from 22 s to 55 s (both of those: bands at 320 k-points) on 16 vCPUs (Intel Xeon), summing to 3.0 min.", "BoltzTraP2, band interpolation and Boltzmann transport, 3 runs (6 atoms): from 5 s (12 bands, 320 irreducible k-points) to 8 s (10 bands, 120 irreducible k-points) on 4 vCPUs (AMD EPYC), summing to 19 s.", "Together these used 49 vCPU-minutes."]}}